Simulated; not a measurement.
{"formula": "TiV6Fe2", "space_group": "C2/m", "property": "plasma frequency and Fermi velocity", "method": {"name": "r²SCAN", "program": "The DFT code and BoltzTraP2 26.3.1", "known_error": "In our tests on 28 metals, its plasma frequencies missed the measured ones by 13% in the median and were mostly too high, most of all in the magnets Fe and FeSn, at 1.7 and 2.6 times the measured."}, "notes": ["BoltzTraP2 interpolated the bands from 1926 irreducible k-points. The sums over the Fermi surface are at 300 K, without spin–orbit coupling. The plasma frequency is Drude's, unscreened. All electrons are taken to have one mean free path λ, which isn't calculated. Correlations that make electrons heavier are left out.", "These are the figures of the magnetic order that is given, and can change much with that order.", "The remaining notes are on the crystal's structure and ground state.", "r²SCAN puts the magnetic metals Cr, Fe and Co too low in energy beside many of their compounds, so one that has been made can seem unstable, most of all where that element is among its competing phases.", "r²SCAN can give a metal moments that are too large, or that the real one lacks, and can choose the wrong order."], "caution": "The crystal's structure or ground state is in some doubt; see the notes after the results.", "structure": {"cell": {"a": 9.46, "b": 2.954, "c": 8.875, "beta": 110.55}, "sites": [["Ti", "2a", 0, 0, 0], ["V", "4i", -0.0006, 0, 0.6692], ["V", "4i", 0.324, 0, 0.1152], ["V", "4i", 0.3311, 0, 0.4416], ["Fe", "4i", 0.333, 0, 0.7727]], "relaxed_in": "r²SCAN", "starting_structure": "a calculated one from the Alexandria database"}, "values": {"plasma_frequency_eV": 3.6, "rms_fermi_velocity_1e5_m_per_s": 2.9, "resistivity_times_mean_free_path_1e-16_ohm_m2": 12.0, "lowest_plasma_frequency_eV": 2.87, "highest_plasma_frequency_eV": 4.4, "resistivity_times_mean_free_path_along_best_axis_1e-16_ohm_m2": 8.15, "resistivity_times_mean_free_path_along_worst_axis_1e-16_ohm_m2": 17.9}, "ground_state": {"method": "r²SCAN", "program": "dft", "energy_above_hull_meV_per_atom": 31, "magnetic_order": "antiferromagnetic", "kind_of_order_is_decided_in_this_method": false}, "notes_on_the_results": {"notes": ["The plasma frequency is 4.40 eV along b, 3.36 at 17° from [101] and 2.87 at 13° from [10−1], with a root mean square of 3.60. On their own k-mesh, these sums have 0.76 states per eV and atom at the Fermi level.", "The resistivity times λ is 8.15 × 10⁻¹⁶ Ω m² along b, 13.9 at 15° from the normal to the ab plane and 17.9 at 15° from a, with a harmonic mean of 12.0.", "The remaining notes are on the crystal's structure and ground state.", "The magnetic order is undecided, since the lowest states are too close to rank with confidence."]}, "run_times": {"this_property": ["r²SCAN single point with band energies, 14 runs (18 atoms, 480 k-points, spin-polarised): from 63 s (bands at 321 k-points) to 2.1 min (bands at 320 k-points) on 16 vCPUs (AMD EPYC), summing to 24 min.", "BoltzTraP2, band interpolation and Boltzmann transport, 4 runs (18 atoms, 36 bands): from 6 s (111 irreducible k-points) to 25 s (1,926 irreducible k-points) on 4 vCPUs (AMD EPYC), summing to 47 s.", "Together these used 6.4 vCPU-hours."]}}